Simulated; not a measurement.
{"formula": "GeSeS", "space_group": "P2_1/c", "property": "point defect", "of": {"defect": "interstitial S"}, "method": {"name": "HSE06 supercell at one k-point, with the atoms held where r²SCAN+rVV10 left them after a search in PBEsol, and corrected for its size", "program": "VASP 6.6.1, with our DFT code for the band gap and the permittivities, and pydefect 0.10.1 for the correction", "known_error": "This sort of defect wasn't checked systematically, but donors' levels deeper than 0.1 eV were 0.3 eV from measured ones on average, and anion vacancies' 0.5 eV."}, "notes": ["Charges from +2 to −2 were calculated, in a supercell of 48 atoms whose images lie 11.5 Å apart. There, at one mean-value k-point, away from Γ, VASP relaxed 16 defect structures with PBEsol, and then, with r²SCAN+rVV10, the best at each charge that the defect held. A relaxation stops, often at its first step in the second functional, once it is predicted to gain under 4 meV more in the first or 8 meV in the second, and that gain is counted. One that runs out of steps may have up to 50 meV left. The size correction (after Kumagai and Oba) uses a static permittivity of 5.7 to 8.2 by axis.", "Each charge's spin was chosen at a k-point that splits degenerate levels, and in PBEsol unless another came close there, so a higher one may be the true one. Only its likeliest places were calculated, so a lower one may have been missed. Only the nearest neighbours are listed, so longer bonds may be left out.", "The remaining notes are on the crystal's structure and ground state.", "The gap in r²SCAN+rVV10 is typically 20 to 30% too narrow, by our tests."], "caution": "Some of these results are doubtful; see the notes after them.", "structure": {"cell": {"a": 6.207, "b": 8.434, "c": 5.989, "beta": 99.86}, "sites": [["Ge", "4e", 0.1269, 0.1388, 0.1275], ["Se", "4e", 0.2529, 0.6076, 0.5073], ["S", "4e", 0.2533, 0.1385, 0.4985]], "relaxed_in": "r²SCAN+rVV10", "starting_structure": "a calculated one, made by putting other elements into a structure from the Materials Project or the Crystallography Open Database and relaxing it with the learned potential PET-OMat"}, "values": {"host_band_gap_eV": 2.61, "stable_charges": [1, 0], "transition_levels": [{"charges": "+1/0", "above_valence_band_eV": 0.28, "below_conduction_band_eV": 2.33}]}, "ground_state": {"method": "r²SCAN+rVV10", "program": "our DFT code", "energy_above_hull_meV_per_atom": 7, "magnetic_order": "none"}, "notes_on_the_results": {"notes": ["VASP then ran HSE06 on three of the defect's structures and on the perfect cell, with the atoms held. Those are the states that were stable in r²SCAN or might become so, and the hybrid hasn't tested any other charge. The valence-band top is the perfect cell's highest level, moved by r²SCAN's step from its k-point to the true top, and the gap of 2.6 eV is HSE06's by our DFT code.", "As the Fermi level rises through the gap, the defect's charge goes from +1 to 0. (+1/0) lies 0.28 eV above the valence-band top and 2.33 eV below the conduction-band bottom. No negative state was found to be stable in the gap.", "Counting from the valence-band top, the study from r²SCAN+rVV10's energies, in the same gap, has (+1/0) at 0.37 eV.", "At a charge of 0, it has 1 Ge at 2.22 Å and 1 Se at 2.24 Å, and one Se atom has moved 1.3 Å away from it. At a charge of +1, with one unpaired electron and 72% of the atoms' spin on one Se and one S, it has 1 Se at 2.17 Å and 1 Ge at 2.27 Å, and one Se atom has moved 1.2 Å away from it.", "At a charge of −2 at least one starting structure didn't settle, or rearranged the whole cell, and is left out.", "HSE06 often makes so wide a gap too narrow, by a few tenths of an eV or, in the widest, by over 2 eV, so levels may lie further from one edge or both than is given, and one just inside the true gap may be missed."]}, "run_times": {"this_property": ["Our DFT code, r²SCAN single point, 2 runs (12 atoms): 9 s (36 k-points) and 17 s (126 k-points) on 4 vCPUs (AMD EPYC).", "Our DFT code, r²SCAN single point with band energies, 2 runs (12 atoms, 36 k-points): 8 s (bands at 56 k-points) and 12 s (bands at 95 k-points) on 16 vCPUs (AMD EPYC).", "Our DFT code, r²SCAN single point with band energies, 3 runs (12 atoms): from 13 s (36 k-points, bands at 30 k-points) to 17 s (60 k-points, bands at 4 k-points) on 4 vCPUs (AMD EPYC), summing to 46 s.", "Our DFT code, HSE06 single point with band energies (12 atoms, 45 k-points, bands at 6 k-points): 2.6 min on 16 vCPUs (AMD EPYC).", "Our DFT code, r²SCAN DFPT Γ-point phonons, permittivity and Born charges with their ground state (12 atoms, 60 k-points, further k-points of its own for the field's response): 53 s on 16 vCPUs (AMD EPYC).", "pydefect, finite-size charge corrections, 17 runs: 1 to 3 s each on 4 vCPUs (AMD EPYC), summing to 38 s.", "Its runs, timed or not, include those on the perfect crystal, and the semilocal search for the defect's structures."]}}